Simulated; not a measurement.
{"title": "The residual resistivity of Nb3Al (A15) with a long-range order of 0.00", "composition, at.%": {"Al": 25.0, "Nb": 75.0}, "the perfect crystal": "Nb3Al (A15), Pm-3n (223)", "series": ["The residual resistivity of Nb3Al (A15) as it loses its order", "The residual resistivity of aluminides with a long-range order of about 0"], "method": "The Kubo–Greenwood formula, summed by our own script on the levels and velocities of plane-wave PAW DFT in VASP 6.6.1, in r²SCAN, PBEsol and LDA, all on structures that PBEsol relaxed at 400 eV on 2×2×2 k-points. Each method has one self-consistent run on each cell, on 8 other inequivalent k-points, at 400 eV, with a Gaussian smearing of 0.1 eV and the PBE PAW datasets Al and Nb_pv. The runs have no spin, and no moments were tried. A periodic cell conducts perfectly by itself, so each one's conductivity, as a mean over directions, was summed with an added scattering rate η of 0.1 to 0.5 eV (a Lorentzian's half width), and fitted to 1/(ρ + aη) + cη. The result is the cells' mean ρ, and the extrapolation is our own. The atoms are at rest, so it leaves out phonons, as well as grain boundaries, surfaces, spin–orbit coupling and localisation beyond the cell.", "structures found by": "Three supercells of different shapes each had 48 Al and 144 Nb sites. In each, 36 random atoms of each element swapped places. The long-range order is 1 less the shares of each element's sites that hold the other, so that 0 is random. Each cell was shaken and relaxed on the learned potential PET-MAD, and PBEsol then relaxed its atoms and its cell. The disorder is frozen in, and wasn't annealed. We didn't calculate whether the crystal would hold so much, or would hold it in this form, so a real film may instead have other defects, clusters or a second phase.", "our tests": "We compared about 680 of our results with about 3 defects for each 100 sites, in PBEsol, with the dilute limit by another method and program, which they needn't match exactly. In hosts with ample carriers, about 530 defects with no spin gave a median of 0.99 times that limit, with four fifths between 0.78 and 1.22 times, and all between 0.3 and 2.5. Another 70 weak scatterers, whose limit is under 5 µΩ·cm, gave 0.8 to 2.3 times, and 34 that were run with spin 0.2 to 1.9. In semimetals and other hosts with few carriers, 46 gave 0.1 to 3.3 times. That leaves out the cases that we call unresolved and ten whose guests lay in another place, and no larger amount was compared. The functionals share these errors, so their spread is no bound on them.", "lab check": "This method narrowly passed its lab check on crystals. r²SCAN (or PBEsol, for three with moments) was off by a factor of 1.32 on average, where our limit for passing is 1.35, against the measured residual resistivities of 21 crystals with 2 to 26% of vacancies or solutes. It gave 0.6 to 1.3 times the measured value, but 3.5 times for one nitride whose perfect crystal is unstable. It put in the right order all ten pairs that differ only in amount, and whose measured values differ by over 20%. None had interstitials or exchanged atoms, and none was of NiAl, TiN, Ru, Mo, Rh or Ir.", "doubts": ["Some of these results are doubtful; see the notes after them."], "results": {"r²SCAN": {"the residual resistivity, in µΩ·cm": 116, "the same from each cell alone, µΩ·cm": [116, 115, 117], "the same from η of 0.2 to 0.6 eV, µΩ·cm": 116, "states at the Fermi level, per eV and atom": 0.81, "the perfect crystal's states there": 1.6, "energy over the perfect crystal, eV per atom": 0.143}, "PBEsol": {"the residual resistivity, in µΩ·cm": 110, "the same from each cell alone, µΩ·cm": [110, 108, 111], "the same from η of 0.2 to 0.6 eV, µΩ·cm": 110, "states at the Fermi level, per eV and atom": 0.89, "the perfect crystal's states there": 1.7, "energy over the perfect crystal, eV per atom": 0.136}, "LDA": {"the residual resistivity, in µΩ·cm": 108, "the same from each cell alone, µΩ·cm": [108, 106, 109], "the same from η of 0.2 to 0.6 eV, µΩ·cm": 108, "states at the Fermi level, per eV and atom": 0.89, "the perfect crystal's states there": 1.7, "energy over the perfect crystal, eV per atom": 0.138}}, "the methods' range, as % of their mean": 7, "the relaxed cells, in PBEsol": {"density, g/cm³": 7.23, "the perfect crystal's density, g/cm³": 7.37, "swelling over the perfect crystal with as many sites, % by volume (unsure by 0.5 points or more)": 1.9, "the largest principal strain of any cell against the perfect crystal, at equal volumes, % (unsure by up to 2 points)": 2.6, "rms move of the atoms from their sites, Å": 0.17, "shortest and typical distance from an atom of the first element to the nearest of the second, Å": {"Al–Al": [2.51, 2.76], "Al–Nb": [2.57, 2.65], "Nb–Nb": [2.5, 2.59]}}, "the first cell": {"vectors, Å": [[0.179, -10.354, -10.432], [-0.302, -10.349, 10.427], [-15.629, -0.091, 0.36]], "atoms, Å": [["Al", -9.0, -10.13, -2.16], ["Al", -7.77, -9.12, -4.64], ["Al", -8.01, -6.53, 0.35], ["Al", -8.14, -6.44, 5.65], ["Al", -8.15, -12.94, 8.01], ["Al", -6.42, -5.14, -2.65], ["Al", -6.49, -5.23, 2.34], ["Al", -10.6, -2.3, 1.54], ["Al", -7.68, -3.97, -0.04], ["Al", -10.66, -13.13, -3.58], ["Al", -10.39, -13.16, -1.0], ["Al", -10.61, -20.68, 0.2], ["Al", -6.4, -10.8, -7.99], ["Al", -10.15, -8.05, -6.19], ["Al", -5.35, -15.57, 0.11], ["Al", -4.04, -15.33, 2.81], ["Al", -5.59, -13.04, 1.44], ["Al", -5.15, -12.86, 3.96], ["Al", -2.5, -11.68, -0.36], ["Al", -2.56, -14.25, -0.18], ["Al", -2.83, -9.03, 5.28], ["Al", -5.07, -5.29, -0.06], ["Al", -2.52, -12.84, -7.86], ["Al", -2.66, -3.89, 0.08], ["Al", -2.59, -12.96, -2.73], ["Al", -4.04, -15.49, -2.9], ["Al", -5.3, -12.86, -3.88], ["Al", -5.56, -10.44, 10.41], ["Al", -5.5, -18.25, 1.38], ["Al", -4.74, -7.62, -6.52], ["Al", -2.44, -16.79, -0.13], ["Al", -15.66, -15.67, 0.3], ["Al", -11.89, -15.5, 2.87], ["Al", -15.67, -13.22, 1.66], ["Al", -13.06, -11.72, 0.34], ["Al", -11.76, -10.47, 2.64], ["Al", -0.32, -10.38, 5.28], ["Al", -13.44, -9.19, 5.75], ["Al", -0.37, -12.97, 6.58], ["Al", -15.55, -2.59, -0.95], ["Al", -13.35, -11.76, 5.62], ["Al", -15.6, -5.3, 0.42], ["Al", -14.41, -5.39, 3.1], ["Al", -13.0, -3.95, 0.19], ["Al", -0.24, -20.69, 0.0], ["Al", -12.87, -7.87, -7.47], ["Al", -14.19, -10.58, -7.56], ["Al", -0.03, -7.6, -6.56], ["Nb", -10.52, -15.61, 0.37], ["Nb", -7.88, -13.12, 2.95], ["Nb", -9.23, -15.8, 2.91], ["Nb", -6.65, -15.7, 2.72], ["Nb", -10.49, -13.07, 1.64], ["Nb", -10.61, -13.13, 4.19], ["Nb", -7.77, -11.73, 0.2], ["Nb", -7.92, -14.32, 0.27], ["Nb", -10.08, -10.64, -4.84], ["Nb", -7.7, -7.68, -2.28], ["Nb", -6.4, -10.44, -2.52], ["Nb", -10.32, -7.9, -3.54], ["Nb", -10.33, -7.84, -0.92], ["Nb", -7.8, -6.51, -4.89], ["Nb", -10.41, -10.53, 0.22], ["Nb", -7.71, -7.76, 2.91], ["Nb", -9.16, -10.47, 2.8], ["Nb", -6.61, -10.39, 2.72], ["Nb", -10.33, -7.85, 1.61], ["Nb", -10.35, -7.88, 4.2], ["Nb", -7.73, -9.14, 0.2], ["Nb", -10.86, -10.41, 5.32], ["Nb", -7.89, -18.14, -2.34], ["Nb", -9.46, -10.41, 8.02], ["Nb", -6.84, -10.4, 7.97], ["Nb", -10.66, -7.82, 6.82], ["Nb", -10.51, -18.15, -1.0], ["Nb", -8.04, -9.14, 5.46], ["Nb", -10.41, -5.39, -4.94], ["Nb", -9.07, -5.2, -2.22], ["Nb", -10.71, -13.01, 6.77], ["Nb", -10.41, -2.57, -1.07], ["Nb", -8.18, -11.71, 5.48], ["Nb", -8.16, -14.29, 5.53], ["Nb", -10.34, -4.99, 0.51], ["Nb", -8.01, -2.81, 2.58], ["Nb", -9.04, -5.34, 3.11], ["Nb", -10.45, -13.04, -6.28], ["Nb", -7.93, -1.35, 0.12], ["Nb", -10.53, -15.59, -4.92], ["Nb", -7.9, -12.79, -2.43], ["Nb", -9.2, -15.48, -2.31], ["Nb", -6.62, -15.36, -2.46], ["Nb", -7.44, -11.67, -5.39], ["Nb", -8.2, -14.08, -4.92], ["Nb", -7.41, -8.13, -7.3], ["Nb", -8.99, -10.39, -7.61], ["Nb", -10.53, -18.2, 1.6], ["Nb", -7.88, -16.94, 0.29], ["Nb", -7.98, -19.49, 0.32], ["Nb", -2.78, -12.79, 2.23], ["Nb", -1.48, -15.4, 2.48], ["Nb", -5.18, -10.24, -5.37], ["Nb", -2.55, -7.81, -2.62], ["Nb", -3.86, -10.42, -2.61], ["Nb", -1.25, -10.36, -2.57], ["Nb", -5.2, -7.74, -3.9], ["Nb", -5.08, -7.87, -1.27], ["Nb", -2.47, -6.4, -5.26], ["Nb", -2.55, -9.03, -5.24], ["Nb", -5.09, -10.56, 0.11], ["Nb", -2.62, -7.7, 2.68], ["Nb", -4.0, -10.25, 2.81], ["Nb", -1.37, -10.38, 2.71], ["Nb", -5.22, -7.82, 1.31], ["Nb", -5.2, -7.71, 4.0], ["Nb", -2.5, -6.51, -0.03], ["Nb", -2.61, -9.09, 0.09], ["Nb", -5.43, -10.35, 5.35], ["Nb", -2.76, -18.04, -2.62], ["Nb", -4.23, -10.36, 7.87], ["Nb", -1.65, -10.41, 7.8], ["Nb", -5.54, -7.67, 6.61], ["Nb", -5.37, -18.13, -1.26], ["Nb", -2.89, -6.35, 5.21], ["Nb", -5.44, -15.46, 5.26], ["Nb", -2.57, -2.6, -2.51], ["Nb", -3.8, -5.24, -2.62], ["Nb", -1.22, -5.19, -2.6], ["Nb", -5.53, -12.93, 6.6], ["Nb", -5.2, -2.66, -1.26], ["Nb", -2.87, -11.68, 5.23], ["Nb", -2.76, -14.18, 5.16], ["Nb", -3.93, -5.13, 2.56], ["Nb", -1.39, -5.11, 2.53], ["Nb", -5.28, -2.71, 1.26], ["Nb", -5.09, -12.91, -6.56], ["Nb", -2.67, -1.27, 0.01], ["Nb", -5.73, -5.04, 5.07], ["Nb", -1.4, -15.48, -2.57], ["Nb", -5.14, -13.07, -1.19], ["Nb", -2.53, -11.59, -5.27], ["Nb", -2.67, -14.16, -5.32], ["Nb", -2.76, -17.97, 2.38], ["Nb", -3.81, -10.29, -7.88], ["Nb", -1.22, -10.26, -7.84], ["Nb", -2.84, -19.37, -0.08], ["Nb", -13.24, -12.95, 3.02], ["Nb", -14.53, -15.64, 2.9], ["Nb", -0.22, -12.88, 3.9], ["Nb", -13.17, -14.36, 0.39], ["Nb", -15.5, -10.33, -4.92], ["Nb", -12.95, -7.9, -2.2], ["Nb", -14.29, -10.45, -2.21], ["Nb", -11.61, -10.53, -2.31], ["Nb", -15.56, -7.81, -3.53], ["Nb", -15.59, -7.85, -0.86], ["Nb", -13.07, -6.63, -4.83], ["Nb", -12.71, -9.18, -4.84], ["Nb", -15.63, -10.55, 0.52], ["Nb", -12.98, -7.94, 3.14], ["Nb", -14.38, -10.38, 3.22], ["Nb", -15.59, -7.88, 1.71], ["Nb", -15.72, -7.82, 4.31], ["Nb", -12.98, -6.56, 0.45], ["Nb", -12.97, -9.11, 0.44], ["Nb", -13.14, -18.21, -2.24], ["Nb", -14.67, -10.49, 8.24], ["Nb", -12.06, -10.43, 8.07], ["Nb", -0.36, -7.8, 6.55], ["Nb", -0.16, -18.15, -1.34], ["Nb", -13.25, -6.55, 5.59], ["Nb", -15.83, -15.53, 5.56], ["Nb", -13.02, -2.68, -2.31], ["Nb", -14.26, -5.31, -2.14], ["Nb", -11.64, -5.28, -2.17], ["Nb", -13.28, -14.4, 5.55], ["Nb", -13.1, -2.78, 2.83], ["Nb", -11.77, -5.37, 2.91], ["Nb", -0.07, -2.59, 1.31], ["Nb", 0.02, -12.83, -6.57], ["Nb", -13.08, -1.34, 0.28], ["Nb", -0.28, -5.17, 5.2], ["Nb", -13.06, -13.04, -2.17], ["Nb", -14.43, -15.63, -2.26], ["Nb", -11.8, -15.57, -2.25], ["Nb", 0.0, -12.9, -3.94], ["Nb", -15.65, -13.06, -0.99], ["Nb", -12.89, -11.73, -4.91], ["Nb", -13.1, -14.28, -4.9], ["Nb", -11.55, -10.41, -7.5], ["Nb", -0.15, -18.14, 1.24], ["Nb", -13.15, -16.93, 0.41], ["Nb", -13.19, -19.45, 0.34]]}, "notes_on_the_results": {"doubts": ["In our other runs this crystal has imaginary harmonic phonons in PBEsol, though those hadn't converged with their meshes, and the perfect supercell's atoms moved little here. "]}, "run_times": ["relaxations with the learned potential PET-MAD, and not DFT, 4 runs (192 atoms): 24 to 51 s each on 4 vCPUs (AMD EPYC, Intel Xeon).", "PBEsol relaxation, in VASP, 5 runs (192 atoms): 1,041 to 10,248 s each on 32 vCPUs (AMD EPYC, Intel Xeon).", "r²SCAN single point with optical matrix elements, in VASP, 6 runs (192 atoms): 3,955 to 5,641 s each on 32 vCPUs (AMD EPYC).", "PBEsol single point with optical matrix elements, in VASP, 6 runs (192 atoms): 2,326 to 5,157 s each on 32 vCPUs (AMD EPYC, Intel Xeon).", "LDA single point with optical matrix elements, in VASP, 6 runs (192 atoms): 2,219 to 5,797 s each on 32 vCPUs (AMD EPYC, Intel Xeon)."]}